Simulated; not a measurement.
{"subject": "Segregation of V to the coincidence interface of Ru(0001) with β-Si3N4(0001)", "series": ["Guests at the coincidence interface of Ru(0001) with β-Si3N4(0001), in which the guest changes", "V at the interfaces of Ru (hcp), in which the other material or the faces that meet changes"], "method": "Plane-wave PAW r²SCAN, at a cutoff of 510 eV, with no spin–orbit coupling, zero-point energy or entropy. The periodic cell has 318 sites and one guest for every 1.58 nm² of the interface, 13.5 Å from its images. Its size is fixed, and its second interface, whose atoms are held, is 12.5 Å away across the Ru. The learned potential PET-MAD proposed forms at the interface from 33 starts. r²SCAN relaxed 7 of those forms, mostly the likeliest to be lowest. The perfect crystal, in a cell of 96 sites, was searched likewise. The starts had the guest both on sites and in holes, and an atom that it replaces goes to the perfect crystal. A guest beside a vacancy wasn't tried, and a large one may lie lower there. Nor was it tried on the sites of the Si3N4 or inside that, where it may lie lower. Relaxations ran to 0.015 eV/Å, looser than the program's default, on 2 k-points with a Gaussian smearing of 0.25 eV. Each energy is a single point on 16 k-points, at a smearing of 0.15 eV, with a search for lower electronic states, extrapolated to no smearing. In those the program solves a few k-points and interpolates to the rest, which isn't its default, and the search's trials take a coarser mesh. The other cells' meshes are about as dense. The other methods are such single points on r²SCAN's lowest structures, scaled to their own volume of Ru: PBEsol (480 eV, lengths × 0.9954) and RPBE (480 eV, lengths × 1.0116). Neighbours are an element's atoms up to 1.25 times as far as its nearest. A segregation energy is a form's energy less that of the guest's lowest form in the perfect crystal, so a negative one means that the interface binds it. Whether the guest would dissolve or precipitate isn't tested.", "known_errors": "In our tests on 6 cases at interfaces, twice the area moved the lowest segregation energy by 0.04 eV on average (8% of the mean size, and at most 0.11 eV), and the change in the work of separation by 0.07 eV on average (8% of the mean size, and at most 0.18 eV). Harder searches on other potentials found a form over 0.05 eV lower, in the bulk or at the interface, in none of 20 random cases, and on the faces in 4 of 20. None of those tests had a compound wire or SiO2. ", "lab_check": "Too few measurements could be compared to pass or fail our segregation energies at interfaces. Against the only one, a loosely measured enthalpy at Al's interface with Al₂O₃, r²SCAN bound the guest too weakly, by 57% of the measured size.", "clean_interface": {"method": "r²SCAN", "surface_cells_of_wire_and_partner": [25, 3], "angle_between_their_shortest_lattice_vectors_deg": 30.0, "wire_strain_percent": 0, "partner_principal_strains_percent": [2.6, 2.6], "wire_thickness_A": 12.5, "partner_thickness_A": 12.0, "wire_atoms_in_a_full_layer": 25, "wire_atoms_added_at_the_interface": 0, "wires_outer_layers": [{"atoms": 25, "spacing_from_the_partners_first_layer_A": 2.01}], "pairs_across_the_interface": {"Ru-N": {"shortest_A": 2.09, "within_2.6_A": {"pairs_per_nm2": 11.4, "mean_A": 2.26}}, "Ru-Si": {"shortest_A": 2.3, "within_3.08_A": {"pairs_per_nm2": 17.1, "mean_A": 2.69}}}, "work_of_separation_J_m2": 2.63, "work_of_parting_one_layer_within_the_wire_J_m2": 5.14, "found_by": "learned potentials' searches over translations and the number of the wire's atoms, with the lowest forms relaxed in r²SCAN. The orientation and termination were chosen, and the interface was kept sharp."}, "in_the_perfect_crystal": [{"form": "in place of Ru", "r²SCAN": {"site_without_the_guest": {"neighbours": "12 Ru at a mean 2.67 Å", "Voronoi_volume_A3": 13.5}, "guest_to_neighbours_A": {"Ru": [2.63, 2.63, 2.63, 2.63, 2.63, 2.63, 2.7, 2.7, 2.7, 2.7, 2.7, 2.71]}, "guest_Voronoi_volume_A3": 13.4, "largest_move_of_the_host_A": 0.01, "guest_Bader_charge_e": 1.17, "guest_Hirshfeld_moment_muB": 0.0}, "PBEsol": {"guest_Hirshfeld_moment_muB": 0.0}, "RPBE": {"guest_Hirshfeld_moment_muB": 0.0}}], "at_the_interface": [{"form": "in place of Ru, 1.0 Å from the plane", "such_places_per_nm2": 1.89, "r²SCAN": {"site_without_the_guest": {"neighbours": "1 N at a mean 2.15 Å and 9 Ru at a mean 2.68 Å", "Voronoi_volume_A3": 14.2}, "guest_to_neighbours_A": {"N": [1.99], "Ru": [2.55, 2.62, 2.7, 2.73, 2.75, 2.77, 2.77, 2.8, 2.8]}, "guest_Voronoi_volume_A3": 14.2, "largest_move_of_the_host_A": 0.07, "guest_Bader_charge_e": 1.28, "guest_Hirshfeld_moment_muB": 0.0, "segregation_energy_eV": -0.62}, "PBEsol": {"guest_Hirshfeld_moment_muB": 0.0}, "RPBE": {"guest_Hirshfeld_moment_muB": 0.0}}, {"form": "in place of Ru, 0.9 Å from the plane", "such_places_per_nm2": 1.89, "r²SCAN": {"site_without_the_guest": {"neighbours": "1 N at a mean 2.19 Å and 9 Ru at a mean 2.68 Å", "Voronoi_volume_A3": 14.1}, "guest_to_neighbours_A": {"N": [2.05], "Ru": [2.55, 2.66, 2.66, 2.7, 2.71, 2.71, 2.71, 2.73, 2.78]}, "guest_Voronoi_volume_A3": 13.9, "largest_move_of_the_host_A": 0.08, "guest_Bader_charge_e": 1.28, "guest_Hirshfeld_moment_muB": 0.0, "segregation_energy_eV": -0.56}}, {"form": "in place of Ru, 3.1 Å from the plane", "such_places_per_nm2": 1.89, "r²SCAN": {"site_without_the_guest": {"neighbours": "12 Ru at a mean 2.65 Å", "Voronoi_volume_A3": 13.2}, "guest_to_neighbours_A": {"Ru": [2.5, 2.51, 2.52, 2.64, 2.65, 2.65, 2.68, 2.69, 2.69, 2.71, 2.71, 2.72]}, "guest_Voronoi_volume_A3": 13.0, "largest_move_of_the_host_A": 0.04, "guest_Bader_charge_e": 1.2, "guest_Hirshfeld_moment_muB": 0.0, "segregation_energy_eV": -0.54}}, {"form": "in place of Ru, 1.0 Å from the plane (the tightest site)", "such_places_per_nm2": 1.89, "r²SCAN": {"site_without_the_guest": {"neighbours": "1 N at a mean 2.09 Å, 1 Si at a mean 2.44 Å and 9 Ru at a mean 2.68 Å", "Voronoi_volume_A3": 12.8}, "guest_to_neighbours_A": {"N": [1.94], "Si": [2.49], "Ru": [2.53, 2.54, 2.58, 2.63, 2.65, 2.75, 2.8, 2.84, 2.94]}, "guest_Voronoi_volume_A3": 12.6, "largest_move_of_the_host_A": 0.08, "guest_Bader_charge_e": 1.26, "guest_Hirshfeld_moment_muB": 0.0, "segregation_energy_eV": -0.53}}, {"form": "in place of Ru, 1.0 Å from the plane", "such_places_per_nm2": 0.63, "r²SCAN": {"site_without_the_guest": {"neighbours": "9 Ru at a mean 2.62 Å and 4 N at a mean 3.22 Å", "Voronoi_volume_A3": 15.0}, "guest_to_neighbours_A": {"Ru": [2.49, 2.49, 2.49, 2.58, 2.58, 2.59, 2.73, 2.73, 2.73], "N": [3.22, 3.22, 3.22, 3.31]}, "guest_Voronoi_volume_A3": 14.7, "largest_move_of_the_host_A": 0.05, "guest_Bader_charge_e": 1.15, "guest_Hirshfeld_moment_muB": 0.0, "segregation_energy_eV": -0.45}}, {"form": "in place of Ru, 3.0 Å from the plane", "such_places_per_nm2": 1.89, "r²SCAN": {"site_without_the_guest": {"neighbours": "12 Ru at a mean 2.67 Å", "Voronoi_volume_A3": 13.4}, "guest_to_neighbours_A": {"Ru": [2.46, 2.51, 2.58, 2.64, 2.65, 2.69, 2.69, 2.72, 2.73, 2.73, 2.73, 2.76]}, "guest_Voronoi_volume_A3": 13.2, "largest_move_of_the_host_A": 0.04, "guest_Bader_charge_e": 1.2, "guest_Hirshfeld_moment_muB": 0.0, "segregation_energy_eV": -0.42}}, {"form": "in place of Ru, 1.0 Å from the plane (the roomiest site)", "such_places_per_nm2": 1.89, "r²SCAN": {"site_without_the_guest": {"neighbours": "9 Ru at a mean 2.66 Å, 4 N at a mean 3.35 Å and 2 Si at a mean 3.29 Å", "Voronoi_volume_A3": 15.1}, "guest_to_neighbours_A": {"Ru": [2.5, 2.51, 2.53, 2.59, 2.65, 2.65, 2.66, 2.77, 2.82], "N": [3.06, 3.13, 3.69, 3.75], "Si": [3.1, 3.62]}, "guest_Voronoi_volume_A3": 14.9, "largest_move_of_the_host_A": 0.04, "guest_Bader_charge_e": 1.15, "guest_Hirshfeld_moment_muB": 0.0, "segregation_energy_eV": -0.34}}], "lowest_form": {"segregation_energy_eV": {"r²SCAN": -0.62, "PBEsol": -0.61, "RPBE": -0.58}, "agreement": "The methods agree on the sign. In r²SCAN, PBEsol and RPBE the interface binds the guest. They span 0.04 eV, or 6% of the largest."}, "cohesion": {"method": "The cell is parted between its two materials by 13 Å of vacuum, with a dipole correction, and relaxed. The change in the work of separation is the guest's energy on the faces less that in its lowest form at the interface (Rice and Wang's measure), so a positive one strengthens it and a negative one embrittles it. This is ideal brittle parting, with no plasticity, and it matters only as far as the guest gathers there. r²SCAN relaxed 5 of the potential's forms on the faces. The two materials stay joined at the cell's second interface.", "lab_check": "This sort missed its lab check, of the sign of a guest's effect on adhesion. With the guest in the lowest form that counted on either face, r²SCAN (in some cases r²SCAN+rVV10) had the right sign in 12 of 13 cases where it lowers a measured adhesion, and in 6 of 11 where it raises one (3 of 11 before we found values on oxides' faces unsound, and stopped counting them). With the guest kept on the wire's face those were 9 of 13 and 9 of 11. Most of the measurements are loose, and a bare face can be far more reactive than a real one.", "doubts": ["Some of these results are doubtful; see the notes after them."], "with_the_guest_on_the_face_of_the_wire": {"form": "in place of Ru, 2.0 Å beneath the outermost plane of the face of Ru", "r²SCAN": {"site_without_the_guest": {"neighbours": "12 Ru at a mean 2.66 Å", "Voronoi_volume_A3": 13.2}, "guest_to_neighbours_A": {"Ru": [2.49, 2.5, 2.5, 2.69, 2.69, 2.69, 2.7, 2.7, 2.7, 2.7, 2.7, 2.7]}, "guest_Voronoi_volume_A3": 13.1, "largest_move_of_the_host_A": 0.02, "guest_Bader_charge_e": 1.21, "guest_Hirshfeld_moment_muB": 0.0, "change_in_work_function_eV": -0.04, "segregation_energy_eV": -0.59}, "PBEsol": {"guest_Hirshfeld_moment_muB": 0.0}, "RPBE": {"guest_Hirshfeld_moment_muB": 0.0}, "change_in_work_of_separation_eV_per_guest": {"r²SCAN": 0.04, "PBEsol": 0.08, "RPBE": 0.06}, "at_this_coverage": {"r²SCAN": {"J_m2": 0.0, "percent_of_the_clean_work": 0.2}}, "agreement": "In PBEsol and RPBE it raises the work of separation of the interface. In r²SCAN the value is within 0.05 eV of zero. They span 0.04 eV, or 50% of the largest."}, "with_the_guest_on_the_face_of_the_other_material": {"form": "added, in the outermost plane of the face of Si3N4", "r²SCAN": {"guest_to_neighbours_A": {"N": [1.71, 2.01, 2.11], "Si": [2.33, 2.71]}, "largest_move_of_the_host_A": 1.31, "guest_Bader_charge_e": 1.56, "guest_Hirshfeld_moment_muB": 1.13, "change_in_work_function_eV": -0.13, "segregation_energy_eV": -0.35}, "PBEsol": {"guest_Hirshfeld_moment_muB": 1.08}, "RPBE": {"guest_Hirshfeld_moment_muB": 1.08}, "change_in_work_of_separation_eV_per_guest": {"r²SCAN": 0.27, "PBEsol": 0.84, "RPBE": 0.62}, "at_this_coverage": {"r²SCAN": {"J_m2": 0.03, "percent_of_the_clean_work": 1.0}}, "agreement": "The methods agree on the sign. In r²SCAN, PBEsol and RPBE it raises the work of this parting, which isn't the easiest. They span 0.57 eV, or 68% of the largest."}, "notes_on_the_results": {"doubts": ["So its faces are metastable, and the value of a guest that disturbs them is unsure by up to about 0.7 eV.", "The bare Si3N4 is rough and soft. "]}}, "structure": {"about": "The lowest form at the interface, relaxed in r²SCAN, in Å, from the guest outwards. The interface is normal to z.", "cell": [[13.522, 0.0, 0.0], [-6.761, 11.71, 0.0], [0.0, 0.0, 24.551]], "atoms": "V 0.00 0.00 0.00; N -0.33 -0.85 1.77; Ru -1.32 -2.17 -0.13; Ru 2.59 0.09 -0.35; Ru -2.67 0.08 -0.37; Ru 1.45 -2.29 -0.24; Ru 1.29 -0.72 -2.32; Ru -1.32 -0.73 -2.32; Ru -0.04 1.61 -2.25; Ru 1.35 2.45 -0.15; Ru -1.44 2.40 -0.15; Si 0.33 -2.45 1.84; Si -0.76 0.04 3.20; Si 2.88 -0.60 1.82; N -0.02 1.63 3.12; N 2.09 -2.21 1.90; Ru -0.03 -3.06 -2.24; Si -3.40 0.20 1.81; Ru 2.64 1.68 -2.30; N 2.33 2.59 1.76; Ru -2.72 1.63 -2.31; Si 1.73 1.79 3.18; N 2.43 0.21 3.28; N -2.48 0.19 3.28; N -2.03 3.19 1.76; Ru -0.03 0.08 -4.40; Si -1.05 3.07 3.18; Ru 3.92 2.37 -0.13; Ru -4.07 -2.19 -0.11; Ru -2.71 -3.02 -2.21; N -0.12 -3.34 3.24; Ru 0.00 -4.68 -0.20; Ru -0.04 4.69 -0.35; Ru 4.04 -0.73 -2.31; Ru 2.73 -3.10 -2.26; Ru 4.13 -2.28 -0.08; N -0.26 -0.85 4.64; Ru -4.15 2.29 -0.25; Ru -1.42 3.92 -2.31; Ru 1.32 3.95 -2.32; Ru -4.11 -0.73 -2.31; N -4.53 -1.15 1.76; N 4.62 -0.89 1.75; N -4.40 1.70 1.89; Ru 1.33 -2.30 -4.40; Ru 2.68 0.07 -4.39; Ru -1.37 -2.28 -4.40; Ru -2.73 0.06 -4.40; Si 3.26 -3.57 1.86; Ru 1.31 2.40 -4.42; Ru -1.38 2.40 -4.42; Ru -2.61 -4.55 -0.18; Si 0.46 -2.47 4.65; Ru 5.29 0.04 -0.11; Si -3.74 3.35 1.84; Ru -2.66 4.67 -0.14; Ru 2.68 -4.77 -0.18; Ru -5.50 -0.02 -0.09; Si 3.33 3.98 1.84; Ru 2.61 4.86 -0.24; N -0.03 4.47 3.28; Si 2.94 -0.67 4.68; Si 0.43 5.27 1.82; N -2.23 -4.80 1.86; N 2.22 -2.29 4.65; N 2.27 -4.97 1.86; N 2.24 2.67 4.63; Si -3.51 0.20 4.68; Si -1.13 -4.79 3.16; N -2.06 3.07 4.63; Ru 5.33 1.62 -2.22; Ru -1.38 -5.39 -2.25; Ru 1.33 -5.42 -2.25; Ru 4.03 3.97 -2.25; Si -0.75 0.01 6.07; N 2.22 5.38 1.89; Ru -4.10 3.97 -2.25; Ru -5.51 1.59 -2.25; N -0.03 1.63 6.05; Si -5.05 -2.06 3.15; Ru -0.03 -4.62 -4.37; Si -3.94 -4.63 1.86; Ru 4.04 -2.29 -4.37; Ru -4.09 -2.28 -4.37; Ru 4.02 2.41 -4.39; Ru -0.04 4.75 -4.38; Ru -4.10 2.41 -4.39; N 4.30 -3.66 3.26; Si 5.68 -0.88 3.15; Si 1.73 1.81 6.06; Ru 5.38 -3.09 -2.20; N -4.38 -3.69 3.26; Si -6.17 1.37 1.86; N 2.46 0.20 6.11; N -4.53 -1.24 4.63; N -2.51 0.18 6.11; N 4.71 -0.84 4.63; N -4.54 1.63 4.64; Ru 1.31 -0.73 -6.54; Ru -1.38 -0.73 -6.56; N 4.32 4.04 3.24; Ru -0.03 1.62 -6.56; Si 3.27 -3.71 4.68; N -4.30 4.18 3.24; Si -3.82 3.25 4.65; Si -1.07 3.06 6.06; Ru -2.73 -4.60 -4.37; Ru 2.69 -4.64 -4.37; N -0.05 -3.31 6.09; Ru 5.38 0.06 -4.37; N -2.07 -4.76 4.65; Ru -5.46 0.06 -4.37; Si 3.28 4.10 4.65; Ru 2.68 4.76 -4.39; Ru -2.74 4.74 -4.40; Ru 6.70 -0.70 -2.20; Ru 6.73 -2.28 -0.21; Si 0.48 5.35 4.68; Ru 4.05 -5.44 -2.22; Ru 5.45 -4.68 -0.11; Ru -0.03 -3.04 -6.53; Ru 2.67 1.63 -6.55; Ru -5.50 4.75 -0.20; N 2.22 -5.12 4.65; Ru -2.74 1.64 -6.54; Ru -6.92 2.47 -0.18; N -6.78 0.52 3.26; N -0.27 -0.86 7.51; N 2.24 5.53 4.65; Si -3.82 -4.56 4.68; N -0.04 4.50 6.11; Ru 2.66 -3.06 -6.53; N -6.88 2.94 1.86; Ru -2.74 -3.06 -6.54; Ru 4.02 -0.71 -6.56; N 6.73 -2.27 3.05; Ru -4.09 -0.72 -6.56; Ru 1.33 3.97 -6.54; Si -1.08 -4.76 6.07; Ru -1.40 3.97 -6.56; Si 6.05 -3.88 3.15; Si 0.47 -2.47 7.53; Si -6.30 1.43 4.68; Si 2.94 -0.66 7.56; Si -5.03 -2.09 6.07; Ru -6.81 3.96 -2.25; N 2.23 -2.28 7.56; N 2.24 2.66 7.50; Si -5.04 5.78 3.16; N 6.58 -4.79 1.75; Ru 5.38 -4.62 -4.37; N 4.26 -3.72 6.12; Si -3.50 0.20 7.56; N -4.30 -3.70 6.12; Si 5.69 -0.85 6.07; N -2.06 3.07 7.50; Ru 6.73 -2.28 -4.42; Ru -5.44 4.74 -4.38; Ru -6.81 2.40 -4.37; N 4.26 4.08 6.09; N -4.30 4.11 6.09; Ru 1.32 -5.39 -6.53; Ru -1.40 -5.40 -6.53; Ru 5.38 1.62 -6.54; Ru 4.00 3.96 -6.54; Ru -5.44 1.63 -6.53; Ru -4.07 3.95 -6.54; Ru -0.03 0.02 -8.70; N -4.53 -1.24 7.52; N 4.70 -0.83 7.52; Ru 6.72 -5.38 -2.30; N -7.00 3.05 4.65; Ru 8.11 -3.04 -2.20; Si -0.75 0.01 8.93; N -4.54 1.62 7.56; Si -7.44 3.89 3.16; Ru 5.36 -3.07 -6.54; Ru 2.65 0.05 -8.62; Si 3.27 -3.71 7.56; Si -3.82 3.24 7.52; Ru -2.73 0.09 -8.63; N -0.03 1.63 8.95; Ru -1.39 -2.29 -8.70; Ru 1.29 -2.26 -8.73; N -2.06 -4.73 7.52; Ru 1.36 2.43 -8.71; Ru -1.42 2.43 -8.71; N -6.80 0.59 6.11; Si 3.26 4.10 7.52; Ru 8.04 -4.52 -0.08; Si 0.47 5.34 7.56; Si 1.72 1.81 8.93; N -6.79 5.53 3.09; N 6.50 -4.75 4.63; N 2.45 0.20 9.00; N 6.73 -2.28 6.05; N -2.51 0.19 9.00; N 2.24 -5.15 7.52; Ru 4.02 -5.40 -6.54; Si 6.02 -3.89 6.07; Ru 6.73 -0.70 -6.54; Ru -8.12 4.79 -0.20; Si -1.07 3.05 8.93; N -0.03 -3.32 8.95; Si -3.82 -4.56 7.56; N 2.22 5.53 7.56; Si -5.03 5.72 6.07; Ru -0.05 -4.60 -8.60; Ru 3.98 -2.24 -8.66; Ru -0.01 4.73 -8.62; Ru -4.08 -2.26 -8.69; Ru 4.04 2.40 -8.70; Ru -4.06 2.42 -8.73; Si -6.30 1.43 7.56; N -0.04 4.48 9.00; Si -1.07 -4.75 8.94; Ru 2.69 -4.60 -8.68; Ru -5.39 0.08 -8.66; Ru 5.35 0.06 -8.69; Ru -2.76 -4.61 -8.68; Ru -6.79 3.95 -6.53; Ru 2.67 4.72 -8.73; Ru 8.09 -4.60 -4.37; Ru -2.74 4.76 -8.70; N -0.22 -0.87 10.34; Ru -8.15 4.75 -4.38; Si -7.50 3.91 6.07; Si -5.03 -2.09 8.95; N 4.26 -3.72 9.00; Si 5.68 -0.85 8.95; N -4.31 -3.70 9.00; N -6.79 5.53 6.06; Si 0.50 -2.48 10.41; N 4.25 4.10 8.95; N -7.03 3.04 7.52; N -4.31 4.09 8.95; Ru -0.03 1.63 -10.68; Ru 6.73 -5.41 -6.56; Ru 8.09 -3.07 -6.54; Ru -1.46 -0.78 -10.76; Si 2.91 -0.66 10.48; N 2.22 2.71 10.34; Ru 1.35 -0.69 -10.85; N -2.10 3.03 10.34; N 6.49 -4.76 7.52; N 2.25 -2.28 10.54; Si -3.48 0.22 10.48; Ru 9.44 -5.33 -2.25; Ru 6.73 -2.28 -8.65; Ru -0.04 -3.07 -10.79; Ru 2.76 1.59 -10.76; Ru -5.41 4.76 -8.60; Ru 5.39 -4.64 -8.69; Ru -6.79 2.38 -8.68; Ru -2.73 1.59 -10.85; N -6.81 0.58 9.00; N -4.52 -1.18 10.35; N 4.64 -0.86 10.35; N 6.73 -2.28 8.98; Ru 2.66 -3.04 -10.73; Si 6.01 -3.90 8.95; Si -3.85 3.22 10.41; Ru 4.04 -0.71 -10.83; N -2.09 -4.75 10.35; Ru -1.40 4.06 -10.76; Ru -2.83 -3.12 -10.80; Ru -4.09 -0.73 -10.83; N -4.56 1.60 10.54; Si 3.29 -3.72 10.49; Ru 1.29 3.98 -10.85; Si 3.26 4.14 10.41; Si -5.03 5.71 8.94; Si 0.47 5.32 10.48; N 2.24 -5.11 10.35; Si -0.67 -0.02 11.77; N -0.03 1.63 11.72; Ru 1.35 -5.36 -10.63; Ru -1.43 -5.40 -10.63; Si 1.71 1.90 11.77; Si -3.82 -4.53 10.49; N 2.21 5.55 10.54; Ru -5.42 1.62 -10.73; N 2.37 0.23 11.91; N -2.44 0.24 11.91; Ru 4.04 3.96 -10.79; Si -1.14 3.00 11.77; Ru -4.10 3.98 -10.79; N -0.07 -3.35 11.74; Ru 5.47 1.58 -10.80; Ru 5.32 -3.00 -10.64; Si -7.52 3.91 8.94; Si -6.32 1.42 10.49; N -6.79 5.53 8.97; Ru 6.80 -0.70 -10.64; Ru 4.02 -5.29 -10.80; Ru 9.44 -5.41 -6.53; N -0.03 4.40 11.91; Si -1.07 -4.71 11.75; Ru 8.07 -4.67 -8.66; Ru -8.15 4.72 -8.60; N -7.00 3.03 10.35; Si -4.97 -1.98 11.82; Si 5.56 -0.85 11.82; N -4.16 -3.55 11.91; N 4.29 4.08 11.74; N 6.54 -4.79 10.35; N -4.32 4.15 11.74; Ru -6.77 3.93 -10.63; N 4.31 -3.92 11.91; Ru 8.05 -3.13 -10.64; N 6.73 -2.28 11.75; N -7.00 0.64 11.91; Ru 6.72 -5.39 -10.83; Si 6.07 -4.01 11.82; Si -5.00 5.70 11.75; Si -7.54 3.89 11.75; N -6.79 5.53 11.75; Ru 9.42 -5.42 -10.73"}, "run_times": ["relaxations with the learned potential PET-MAD, which propose the guest's sites, 3 runs (96 to 318 atoms): 106 to 775 s each on 16 vCPUs (AMD EPYC, Intel Xeon).", "r²SCAN relaxation, 3 runs (96 atoms): 80 to 276 s each on 8 vCPUs (AMD EPYC, AMD EPYC 9755).", "r²SCAN relaxation, in which at least one calculation stopped for want of memory: 254 s on 8 vCPUs (AMD EPYC).", "r²SCAN relaxation, 2 runs (97 to 318 atoms): 439 to 753 s each on 16 vCPUs (AMD EPYC, Intel Xeon).", "r²SCAN single point, with a search for lower electronic states, in the DFT code (96 atoms): 664 s on 8 vCPUs (AMD EPYC).", "r²SCAN single point, with a search for lower electronic states, in the DFT code (96 atoms): 354 s on 16 vCPUs (AMD EPYC).", "PBEsol stresses of the perfect crystal, for its lattice, in the DFT code (2 atoms): 13 s on 16 vCPUs (AMD EPYC).", "PBEsol single point, with a search for lower electronic states, in the DFT code, 2 runs (96 atoms): 578 to 634 s each on 8 vCPUs (AMD EPYC, AMD EPYC 9755).", "RPBE stresses of the perfect crystal, for its lattice, in the DFT code (2 atoms): 13 s on 16 vCPUs (AMD EPYC).", "RPBE single point, with a search for lower electronic states, in the DFT code, 2 runs (96 atoms): 588 to 672 s each on 8 vCPUs (AMD EPYC, AMD EPYC 9755).", "r²SCAN relaxation, 10 runs (318 to 319 atoms): 618 to 1,848 s each on 32 vCPUs (AMD EPYC, AMD EPYC 9755, Intel Xeon, Intel Xeon 6975P-C, Intel Xeon Platinum 8488C).", "r²SCAN relaxation, 6 runs (318 to 319 atoms): 17 to 93 s each on one H100.", "r²SCAN single point, with a search for lower electronic states, in the DFT code, 2 runs (318 atoms): 98 to 161 s each on one H200.", "r²SCAN single point, with a search for lower electronic states, in the DFT code, 10 runs (318 to 319 atoms): 78 to 230 s each on one H100.", "PBEsol single point, with a search for lower electronic states, in the DFT code, 4 runs (318 to 319 atoms): 56 to 105 s each on one H100.", "PBEsol single point, with a search for lower electronic states, in the DFT code, 2 runs (318 atoms): 62 to 79 s each on one H200.", "RPBE single point, with a search for lower electronic states, in the DFT code, 4 runs (318 to 319 atoms): 71 to 147 s each on one H100.", "RPBE single point, with a search for lower electronic states, in the DFT code, 2 runs (318 atoms): 68 to 84 s each on one H200.", "r²SCAN relaxation (318 atoms): 30 s on one H200."]}